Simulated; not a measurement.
{"formula": "Ba2CoB6O12", "space_group": "R-3", "property": "lattice thermal conductivity", "of": {"temperature_K": 600}, "method": {"name": "the phonons' Boltzmann equation with three-phonon, four-phonon and isotope scattering but none by spins, and wave-like tunnelling between branches, on forces from r²SCAN+U", "program": "The DFT code, phono3py 4.13 and FourPhonon 1.3, with our own scripts for the force constants", "known_error": "In our tests near 300 K, some in PBEsol, crystals that were too anharmonic for this method or had imaginary modes came out at 0.3 to 4 times the measured value."}, "notes": ["Those differ slightly, which adds to the error of any difference between the runs, and can by itself fail a check.", "An element's sites are numbered in the order in which the structure lists them.", "Wavevectors q are in the reciprocal axes of the conventional cell.", "The remaining notes are on the crystal's structure and ground state.", "In our tests on oxides, the gap in r²SCAN with a U missed measured ones by 0.5 eV on average, and was about as often too wide as too narrow.", "r²SCAN+U can choose the wrong magnetic order, or give one to a crystal that really has none."], "caution": "Some of these results are doubtful; see the notes after them.", "structure": {"cell": {"a": 7.083, "c": 16.632}, "sites": [["Ba", "6c", 0, 0, 0.2105], ["Co", "3a", 0, 0, 0], ["B", "18f", 0.0551, 0.2238, 0.5888], ["O", "18f", 0.0031, 0.7644, 0.0802], ["O", "18f", 0.0522, 0.2149, 0.4107]], "relaxed_in": "r²SCAN+U (U = 2.3 eV on Co)", "starting_structure": "a measured one from the Crystallography Open Database"}, "values": {"conductivity_W_per_m_K": null}, "ground_state": {"method": "r²SCAN+U", "program": "dft", "energy_above_hull_meV_per_atom": 6, "magnetic_order": "ferromagnetic", "kind_of_order_is_decided_in_this_method": false}, "notes_on_the_results": {"notes": ["The conductivity isn't settled, since the calculation gives its phonons a mean width of 8.8% of their frequencies, which is too wide for the method, whose limit is 8%. That width may be the method's error, since the crystal has stiff bonds, with phonons up to 1542 cm⁻¹, and where such bonds swing, as in a molecular ion, this method can overstate four-phonon scattering. Without four-phonon scattering, whose calculated rates are unsure once they are so high, the mean width would be 3.7%. The fitted force constants give no imaginary phonon.", "The solution itself came to 1.48 W/(m K), as a mean over directions. That and the figures below may be far off, and count as no values. In our tests, crystals that were too anharmonic mostly came out at 0.4 to 0.9 times their measured conductivities, but CuI at 4 times. The force constants were fitted to the forces in 68 randomly displaced supercells, with Born charges found by perturbation theory with PBEsol+U, on the crystal as relaxed in that, with a U of 3.32 eV on Co.", "By direction, the solution came to 1.69 W/(m K) in the plane of a and b, and 1.04 along c.", "The forces are those of the ferromagnetic state that was calculated, at 0 K. Its spins or orbitals then have less symmetry than the crystal, so the fit averages the force constants over their domains, and misses the harmonic forces by 0.7%. Heat that the spins carry is left out, and so is their scattering of phonons. That scattering would lower the lattice's part, above all where the spins are disordered. In our test at 300 K, MnF₂, MnO and MnTe, and NiO and Fe₂O₃ with a U, came out at 0.7 to 1.4 times their measured conductivities, but Cr₂O₃ at 3.4 times.", "The heat capacity is 2.95 MJ/(m³ K). In displacements as large as classical thermal motion's, the cubic forces are 19% of the harmonic ones. The strongest bonds set that figure, which says little of a loosely held atom. Over all the modes, most of which carry little heat, the phonons' widths are on average 8.8% of their frequencies, and would be 3.7% without four-phonon scattering. Four-phonon collisions make 23% of the scattering of those that carry the heat.", "Half of the heat is carried by phonons below 56 cm⁻¹, and nine tenths below 118, in a spectrum that reaches 1542 and whose widest gap runs from 787 to 965. Half is carried by free paths of over 13 nm, in modes that hold 0.53% of the heat capacity. Half is carried by phonons that are faster than 3.0 km/s, and half by those that live longer than 3.0 ps. These medians follow whichever modes still carry the heat, so more scattering can raise them.", "By frequency, 43% of the heat is carried below 50 cm⁻¹, and from there, in steps of 25 cm⁻¹, the shares are 40, 5, 2, 2, 1, 1 and 2%, with 5% above 225. By branch, counted from the lowest at each wavevector, the first 6 carry 22, 34, 30, 1, 1 and 2%, and the other 57 together 10%.", "These are the 8 modes with the largest shares of the heat on this mesh of 225 wavevectors, each with its number of equivalent wavevectors, its frequency, speed and lifetime, and their joint share: branch 3 at q = (1/5, 0, 0), ×6, 70 cm⁻¹, 5.7 km/s, 3.0 ps, 9.1%; branch 2 at q = (1/5, 0, 0), ×6, 43 cm⁻¹, 3.7 km/s, 6.5 ps, 8.2%; branch 3 at q = (0, 0, 1/3), ×2, 29 cm⁻¹, 4.3 km/s, 20 ps, 6.7%; branch 2 at q = (0, 1/5, 1/3), ×6, 41 cm⁻¹, 3.5 km/s, 6.5 ps, 6.0%; branch 3 at q = (1/5, 0, 1/3), ×6, 69 cm⁻¹, 5.3 km/s, 2.5 ps, 5.2%; branch 3 at q = (0, 1/5, 1/3), ×6, 73 cm⁻¹, 5.0 km/s, 2.5 ps, 4.5%; branch 2 at q = (1/5, 0, 1/3), ×6, 47 cm⁻¹, 3.5 km/s, 4.1 ps, 3.9%; branch 1 at q = (1/5, 0, 1/3), ×6, 34 cm⁻¹, 3.0 km/s, 5.1 ps, 3.4%. The modes nearest Γ also stand for the longer waves that the mesh misses, so their shares, and those of the lowest frequencies, depend on the mesh. The four-phonon rates are sampled at random, so the lifetime and share of a mode that is scattered mostly that way can be far off.", "It would be 28% higher without four-phonon scattering, 1% higher with one isotope of each element, and the same by relaxation times. Tunnelling between modes gives 32% of it, or 0.47 W/(m K), which is left out of the shares of the heat above. Our own correction for the longest sound waves, which phono3py's mesh samples poorly, gives 14% of the conductivity. In grains of 100 nm, whose walls scatter every phonon, it is 1.32 W/(m K), or 89% as much. Of the heat in those grains, tunnelling aside, half is carried below 63 cm⁻¹ and nine tenths below 145, and the lowest three branches carry 84%. With the bulk crystal's tunnelling, the conductivity within such a grain is 1.56 W/(m K) along a, 1.56 along b and 0.86 along c. Tunnelling isn't calculated again for the mean values without four-phonon scattering, with one isotope of each element and in grains, but is held at 0.47 W/(m K).", "By the fitted force constants, the lowest optical mode at Γ is 95 cm⁻¹, moving the atoms mostly along c, with 97% of its kinetic energy on Ba; and the lowest mode of the waves that double the cell, at q = (0, 0, 3/2), is 49 cm⁻¹, moving the atoms mostly perpendicular to c, with 71% of its kinetic energy on Ba and 22% on O (12% on O2).", "At 600 K its phonons are strongly damped. Heat then also shifts their frequencies, which is left out, and can change the value by a third or more. The widths and the four-phonon share may be too high, and the conductivity too low, since the crystal has stiff bonds, with phonons up to 1542 cm⁻¹, and where such bonds swing, as in a molecular ion, this method can overstate four-phonon scattering.", "A separate calculation of its harmonic spectrum, by frozen waves, found no imaginary mode at its own wavevectors.", "The remaining notes are on the crystal's structure and ground state.", "The magnetic order is undecided, since the lowest states are too close to rank with confidence."]}, "run_times": {"this_property": ["Drawing of randomly displaced supercells: 3 s on 4 vCPUs (AMD EPYC).", "r²SCAN+U single point, 70 runs (spin-polarised): from 19 s (63 atoms, 4 k-points) to 6.0 min (105 atoms, 4 k-points) on 16 vCPUs (AMD EPYC), summing to 84 min.", "r²SCAN+U single point, 2 runs (105 atoms, spin-polarised): 4.2 min (4 k-points) and 9.2 min (2 k-points) on 16 vCPUs (AMD EPYC).", "PBEsol+U single point, 4 runs (21 atoms, spin-polarised): from 12 s (3×3×3 k-mesh, light settings) to 38 s (48 k-points) on 4 vCPUs, summing to 1.7 min.", "PBEsol+U search for the lowest filling of the orbitals, 2 runs (21 atoms, 12 k-points, spin-polarised, light settings): 11 to 41 s each on 4 vCPUs (AMD EPYC).", "PBEsol+U relaxation, 2 runs (21 atoms, spin-polarised): 23 s (48 k-points, 9 steps) and 31 s (210 k-points, 2 steps) on 16 vCPUs (AMD EPYC).", "PBEsol+U single point with band energies, 2 runs (21 atoms, 210 k-points, spin-polarised): 36 s (bands at 113 k-points) and 38 s (bands at 31 k-points) on 16 vCPUs (AMD EPYC).", "PBEsol+U DFPT permittivity and Born charges with their ground state (21 atoms, 48 k-points, spin-polarised): 2.2 min on 16 vCPUs (AMD EPYC).", "phono3py and FourPhonon, phonon Boltzmann transport with three-phonon scattering and randomly sampled four-phonon processes, after a fit of force constants to given forces (21 atoms, 225 three-phonon q-points): 3.0 min on 16 vCPUs (AMD EPYC).", "Together these used 28 vCPU-hours."]}}